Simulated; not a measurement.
{"material": "amorphous SiO₂/largely crystalline HfO₂ with an oxide layer of 50% Ba and 50% P", "family": "dipole layers between amorphous silica and largely crystalline hafnia", "design": {"dopant": "P", "codopant": "Ba", "share": 50}, "added_cations_1e14_per_cm2": {"Ba": 3.63, "P": 3.63}, "method": "Learned potentials made this structure. NEP89 quenched the two films, and PET-MAD relaxed them, and then, with every mass set to 25 u, melted the middle of the stack at 5000 K, held it at 3200 K for 4.5 ps, cooled it to 1400 K in 9 ps and then to 100 K, and relaxed it. r²SCAN at 500 eV (PAW, Γ point, dipole correction) then relaxed it for up to 12 steps, towards 0.12 eV/Å. Atoms tagged 0 stayed where the potentials put them, and those tagged 2 moved as one body. The undoped stacks' and crystalline oxides' values were calculated beforehand in the DFT code, with the same PAW files. A threshold shift is the vacuum step of a blank, which is the same stack with a layer of HfO₂, less this stack's. In trials with P alone, no chain of bonds joined the silica to the hafnia in 3 of 16 cells. The shift of such a cell is that of two separate faces with the oxide between them, and not of a bonded gate stack.", "check_against_measurements": "This method missed its check: for six elements, differences between mean shifts were 0.32 V off, where 0.25 was allowed and predicting no change gives 0.44. That supports a large change's direction, and not its size. The other quantities are unchecked. No measured shift was compared for Ba. No measured shift was compared for P.", "limits": "There is no silicon channel, gate metal or fixed charge, and the layer was put at the interface by hand. The potentials have no explicit long-range electrostatics. PET-MAD's energies favour large dipoles more than r²SCAN's do, so it probably exaggerates differences between layers. The slab's free faces can set its gap. The melt's height is fixed by an assumed volume for each oxide, which the added thickness mostly repeats.", "note": "This is one small glass. Its step scatters from glass to glass by 0.6 to 1.2 V, depending on the layer, so only the mean of many is a prediction. A state's shares are as the DFT code divides it among the atoms, and another division would give other shares.", "zero_of_the_shifts": "The blank only adds HfO₂ to HfO₂, which should shift nothing, yet its vacuum step lies 0.26 ± 0.05 V from that of the stack with no layer, for an unknown cause. So the zero of these shifts is unsure by about that much, and those from the blank were mostly more negative than the measured ones.", "threshold_shift_of_all_cells_V": {"mean": -0.84, "standard_error": 0.082, "cells": 128, "mean_from_the_stack_with_no_layer": -0.575}, "r2SCAN": {"vacuum_step_hafnia_less_silica_eV": -0.142, "slab_gap_eV": 4.294, "highest_filled_state_shares": {"O": 0.94, "Si": 0.0, "Hf": 0.06, "P": 0.0, "Ba": 0.0}, "lowest_empty_state_shares": {"O": 0.55, "Si": 0.09, "Hf": 0.33, "P": 0.01, "Ba": 0.01}, "threshold_shift_V": -1.442, "largest_force_left_eV_per_angstrom": 0.116, "dopants": {"Ba": {"effective_coordination_number": 5.9, "oxygen_bond_angstrom": 2.743, "share_of_its_oxygens_on_Si": 0.14, "share_of_its_oxygens_on_Hf": 0.67}, "P": {"effective_coordination_number": 3.9, "oxygen_bond_angstrom": 1.539, "share_of_its_oxygens_on_Si": 0.19, "share_of_its_oxygens_on_Hf": 0.5}}, "Si_O_Si_bridges": 45, "oxygens_on_one_Si": 6, "O_O_bonds": 0}, "structure_from_the_learned_potentials": {"cell_angstrom": [10.5, 10.5, 30.0], "elements": "O O Si O O O O Si O O O Si O O O Si O Si Si O O O O O O O Si O Si Si O O O Si O O Si O Si O Si O O O O Si O O Si O Si O O O O Si O O Si O O Si Si O O Si Si O Si Si O O O Hf O Hf O Hf Hf Hf Hf Hf O O O O O Hf O O O O O O O Hf O Hf O Hf O Hf O O Hf O Hf O Hf O O O Hf O O O O Hf O O O O O Hf O Hf Hf O O O Hf O Hf O O O O Hf O Hf O O O O O P Ba O O O O O O Ba O Ba O P O O O O P Ba P O", "tags": "0111011001111001111101001101100101010000011001100000110001111011000011011112221212222212111212112221222111221211112221221212112112111111222221211111111111111111111111", "positions_angstrom": [[8.967, 6.445, 8.324], [0.349, 0.153, 10.551], [1.923, 4.227, 12.024], [4.976, 7.004, 9.753], [9.405, 0.626, 8.21], [9.046, 6.708, 12.599], [9.254, 5.051, 10.479], [9.169, 3.607, 6.455], [5.308, 5.463, 5.496], [6.017, 5.038, 10.669], [7.54, 9.23, 12.525], [8.703, 8.234, 13.106], [0.089, 9.801, 17.037], [7.286, 8.563, 8.088], [1.901, 3.538, 7.737], [0.328, 10.428, 12.164], [8.334, 0.346, 10.547], [2.033, 4.34, 9.128], [9.567, 10.39, 9.62], [2.884, 9.539, 9.925], [4.008, 9.13, 7.577], [3.622, 4.715, 9.263], [6.119, 5.39, 7.929], [0.86, 5.498, 8.997], [3.529, 0.89, 11.57], [7.824, 1.468, 12.914], [3.455, 10.267, 8.572], [9.212, 3.873, 12.709], [3.125, 9.786, 11.539], [6.698, 5.622, 6.377], [3.082, 10.198, 5.415], [1.696, 3.546, 10.53], [2.336, 0.606, 7.748], [7.457, 0.225, 11.885], [7.866, 4.524, 6.03], [1.702, 3.412, 13.388], [9.377, 0.523, 6.583], [7.292, 7.122, 6.022], [1.704, 3.716, 6.134], [3.676, 7.601, 5.281], [1.979, 0.696, 6.154], [10.008, 9.157, 12.796], [6.091, 6.761, 12.482], [3.804, 6.419, 7.461], [4.608, 0.813, 9.095], [4.976, 4.212, 11.609], [5.961, 0.422, 11.402], [8.884, 2.026, 6.131], [8.414, 7.812, 8.998], [9.402, 3.874, 8.04], [4.685, 5.792, 8.652], [0.396, 0.261, 6.006], [3.468, 4.763, 11.926], [7.018, 5.708, 14.638], [2.661, 4.949, 5.572], [9.754, 5.168, 8.945], [0.123, 4.007, 5.773], [0.816, 5.46, 12.106], [9.172, 2.334, 13.288], [4.012, 8.772, 12.33], [7.535, 7.369, 10.331], [7.172, 8.71, 6.454], [9.68, 5.296, 12.024], [5.063, 2.8, 10.888], [8.358, 9.813, 6.085], [4.127, 9.036, 5.96], [3.829, 6.07, 5.878], [2.122, 2.226, 5.578], [6.166, 6.666, 10.83], [4.805, 1.252, 10.656], [5.762, 9.239, 5.788], [9.609, 8.782, 9.395], [6.756, 6.476, 19.27], [9.052, 0.546, 20.717], [8.904, 9.988, 18.927], [3.916, 9.337, 23.184], [0.414, 5.456, 24.664], [2.163, 1.501, 24.287], [7.451, 8.311, 19.247], [7.411, 4.093, 23.194], [5.611, 5.052, 20.346], [2.164, 6.753, 24.292], [9.154, 5.504, 22.712], [7.416, 7.901, 24.719], [9.151, 0.253, 22.701], [0.413, 7.899, 24.715], [3.845, 10.09, 20.984], [0.413, 4.09, 23.189], [5.858, 9.44, 19.001], [3.076, 9.789, 16.218], [7.929, 10.32, 15.776], [5.666, 8.223, 22.903], [7.381, 1.484, 20.743], [2.162, 5.502, 22.709], [2.301, 6.505, 16.62], [0.867, 3.246, 15.228], [7.411, 2.648, 24.716], [7.413, 9.339, 23.184], [9.16, 2.977, 22.9], [9.174, 5.402, 20.537], [9.162, 8.223, 22.9], [0.412, 9.338, 23.186], [7.408, 0.206, 24.658], [0.429, 4.471, 21.042], [0.284, 8.299, 18.863], [10.477, 1.966, 17.386], [9.159, 1.503, 24.286], [5.662, 2.977, 22.903], [1.985, 0.257, 20.45], [5.665, 5.505, 22.71], [7.471, 1.93, 17.884], [10.367, 1.347, 12.767], [2.45, 5.518, 20.549], [2.101, 1.843, 15.707], [3.915, 0.203, 24.657], [2.165, 2.974, 22.897], [0.414, 2.646, 24.709], [0.653, 3.189, 19.026], [5.66, 0.254, 22.699], [3.914, 7.898, 24.714], [7.459, 4.514, 21.097], [2.164, 8.224, 22.9], [7.428, 9.386, 21.053], [5.665, 6.752, 24.297], [2.16, 1.518, 18.871], [1.782, 0.412, 17.165], [5.661, 1.499, 24.287], [1.405, 7.001, 19.714], [3.994, 4.13, 21.137], [0.405, 0.206, 24.657], [5.761, 0.258, 20.515], [2.247, 4.269, 19.113], [9.012, 0.653, 17.265], [5.217, 1.605, 19.108], [9.412, 4.287, 18.945], [0.159, 1.694, 20.418], [7.41, 5.456, 24.674], [9.162, 6.754, 24.296], [3.91, 2.646, 24.716], [3.914, 4.09, 23.191], [2.16, 0.251, 22.704], [0.844, 4.365, 17.012], [3.913, 5.456, 24.666], [4.18, 6.441, 20.054], [9.5, 2.533, 14.87], [7.408, 8.852, 15.749], [4.567, 0.741, 14.817], [6.005, 3.898, 18.601], [10.411, 6.753, 17.299], [0.34, 9.566, 20.922], [5.954, 8.846, 15.413], [7.709, 8.146, 17.102], [5.669, 4.316, 13.095], [7.903, 5.199, 16.978], [1.969, 9.489, 18.846], [4.075, 7.926, 17.865], [5.333, 2.355, 16.687], [0.932, 5.879, 16.533], [4.535, 6.192, 14.395], [8.366, 8.124, 14.708], [0.56, 5.577, 15.05], [1.801, 9.925, 12.526], [5.82, 5.783, 13.754], [2.518, 7.665, 14.098], [5.973, 2.426, 18.05], [9.225, 7.336, 19.843]]}, "structure_after_r2SCAN": {"cell_angstrom": [10.5, 10.5, 30.0], "elements": "O O Si O O O O Si O O O Si O O O Si O Si Si O O O O O O O Si O Si Si O O O Si O O Si O Si O Si O O O O Si O O Si O Si O O O O Si O O Si O O Si Si O O Si Si O Si Si O O O Hf O Hf O Hf Hf Hf Hf Hf O O O O O Hf O O O O O O O Hf O Hf O Hf O Hf O O Hf O Hf O Hf O O O Hf O O O O Hf O O O O O Hf O Hf Hf O O O Hf O Hf O O O O Hf O Hf O O O O O P Ba O O O O O O Ba O Ba O P O O O O P Ba P O", "tags": "0111011001111001111101001101100101010000011001100000110001111011000011011112221212222212111212112221222111221211112221221212112112111111222221211111111111111111111111", "positions_angstrom": [[8.967, 6.445, 8.324], [0.523, 0.118, 10.404], [1.991, 4.081, 11.974], [4.993, 7.0, 9.752], [9.405, 0.626, 8.21], [9.109, 6.546, 12.443], [9.273, 4.895, 10.452], [9.169, 3.607, 6.455], [5.308, 5.463, 5.496], [6.03, 5.026, 10.634], [7.682, 9.164, 12.509], [8.875, 8.092, 12.898], [0.689, 9.632, 16.531], [7.286, 8.563, 8.088], [1.901, 3.538, 7.737], [0.469, 10.301, 12.002], [8.511, 0.326, 10.581], [2.037, 4.34, 9.12], [9.673, 10.364, 9.581], [2.946, 9.501, 9.916], [4.008, 9.13, 7.577], [3.624, 4.721, 9.252], [6.119, 5.39, 7.929], [0.86, 5.498, 8.997], [3.681, 0.821, 11.59], [7.927, 1.361, 12.962], [3.455, 10.267, 8.572], [9.303, 3.712, 12.706], [3.264, 9.73, 11.513], [6.698, 5.622, 6.377], [3.082, 10.198, 5.415], [1.747, 3.457, 10.463], [2.336, 0.606, 7.748], [7.596, 0.162, 11.876], [7.866, 4.524, 6.03], [1.779, 3.16, 13.248], [9.377, 0.523, 6.583], [7.292, 7.122, 6.022], [1.704, 3.716, 6.134], [3.676, 7.601, 5.281], [1.979, 0.696, 6.154], [10.161, 8.942, 12.404], [6.185, 6.729, 12.469], [3.804, 6.419, 7.461], [4.608, 0.813, 9.095], [5.05, 4.173, 11.614], [6.117, 0.374, 11.328], [8.884, 2.026, 6.131], [8.414, 7.812, 8.998], [9.402, 3.874, 8.04], [4.685, 5.792, 8.652], [0.396, 0.261, 6.006], [3.523, 4.671, 11.915], [7.184, 5.657, 14.583], [2.661, 4.949, 5.572], [9.754, 5.168, 8.945], [0.123, 4.007, 5.773], [0.883, 5.305, 12.062], [9.331, 2.18, 13.293], [4.198, 8.73, 12.264], [7.553, 7.372, 10.328], [7.172, 8.71, 6.454], [9.757, 5.121, 11.982], [5.179, 2.755, 10.907], [8.358, 9.813, 6.085], [4.127, 9.036, 5.96], [3.829, 6.07, 5.878], [2.122, 2.226, 5.578], [6.185, 6.65, 10.825], [4.92, 1.214, 10.646], [5.762, 9.239, 5.788], [9.642, 8.761, 9.338], [7.743, 5.989, 19.132], [9.72, 0.196, 20.384], [9.569, 9.674, 18.559], [4.618, 8.962, 22.844], [1.116, 5.081, 24.323], [2.865, 1.126, 23.947], [8.19, 7.919, 18.976], [8.113, 3.718, 22.854], [6.335, 4.656, 20.053], [2.866, 6.378, 23.952], [9.856, 5.129, 22.372], [8.118, 7.526, 24.378], [9.854, -0.122, 22.36], [1.116, 7.524, 24.374], [4.524, 9.76, 20.626], [1.115, 3.715, 22.849], [6.514, 8.93, 18.76], [3.607, 9.482, 15.824], [8.354, 10.038, 15.661], [6.368, 7.848, 22.563], [8.055, 1.113, 20.36], [2.865, 5.128, 22.368], [2.591, 6.437, 16.319], [1.268, 2.906, 15.202], [8.113, 2.273, 24.376], [8.115, 8.964, 22.844], [9.862, 2.602, 22.56], [9.751, 5.07, 20.187], [9.865, 7.848, 22.56], [1.114, 8.963, 22.845], [8.11, -0.169, 24.318], [1.101, 4.136, 20.668], [1.011, 7.948, 18.69], [11.125, 1.769, 17.04], [9.861, 1.128, 23.946], [6.364, 2.602, 22.562], [2.68, -0.053, 20.092], [6.367, 5.13, 22.37], [8.132, 1.701, 17.544], [10.435, 1.144, 12.684], [3.213, 5.175, 20.224], [2.672, 1.596, 15.375], [4.617, -0.172, 24.317], [2.867, 2.599, 22.557], [1.116, 2.272, 24.369], [1.338, 2.914, 18.81], [6.363, -0.121, 22.358], [4.616, 7.523, 24.374], [8.153, 4.021, 20.791], [2.866, 7.849, 22.56], [8.146, 9.046, 20.727], [6.367, 6.377, 23.956], [2.813, 1.242, 18.545], [2.392, 0.142, 16.822], [6.363, 1.124, 23.947], [2.224, 6.698, 19.384], [4.703, 3.759, 20.808], [1.107, -0.169, 24.316], [6.445, -0.144, 20.166], [2.983, 3.93, 18.815], [9.644, 0.407, 16.931], [5.905, 1.158, 18.697], [10.059, 3.956, 18.617], [0.837, 1.339, 20.109], [8.112, 5.082, 24.334], [9.864, 6.379, 23.956], [4.612, 2.271, 24.376], [4.616, 3.715, 22.85], [2.863, -0.124, 22.364], [1.536, 4.15, 16.835], [4.615, 5.081, 24.326], [4.958, 6.051, 19.644], [9.769, 2.307, 14.852], [7.866, 8.569, 15.61], [5.138, 0.428, 14.505], [6.592, 3.537, 18.3], [10.809, 6.412, 17.217], [1.063, 9.208, 20.566], [6.407, 8.554, 15.303], [8.23, 7.76, 16.871], [5.764, 4.3, 13.076], [8.503, 4.722, 16.63], [2.608, 9.225, 18.455], [4.692, 7.582, 17.396], [5.989, 2.066, 16.333], [1.316, 5.635, 16.351], [4.695, 6.173, 14.429], [8.797, 7.93, 14.508], [0.75, 5.284, 14.953], [1.922, 9.832, 12.457], [5.954, 5.752, 13.753], [2.599, 7.578, 13.962], [6.614, 2.086, 17.702], [9.983, 7.072, 19.709]]}, "run_times": ["melt and quench of 2 cells with the learned potential PET-MAD, 64 runs (166 atoms): 2,567 to 7,205 s each on 4 vCPUs (AMD EPYC, Intel Xeon).", "r²SCAN relaxation, 128 runs (166 atoms): 124 to 1,775 s each on 16 vCPUs (AMD EPYC, Intel Xeon).", "HSE06 single point, 4 runs (166 atoms): 391 to 830 s each on 16 vCPUs (AMD EPYC)."]}